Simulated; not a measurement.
{"formula": "CaFe2Ga9", "space_group": "P6/mmm", "property": "magnetic moments under pressure", "method": {"name": "r²SCAN, from cells of slightly less and more volume with the shape and atoms relaxed, at 0 K", "program": "dft", "known_error": "In our tests of r²SCAN on three strongly magnetic metals, the net moment's fall with pressure was within 12% of the measured one in two of them, but three times too small in YFe₂, and in 29 crystals whose d ln m/d ln V was 1 or more, another meta-GGA found no magnetic order in half, and typically differed by a factor of two in the rest."}, "notes": ["The remaining notes are on the crystal's structure and ground state.", "r²SCAN puts the magnetic metals Cr, Fe and Co too low in energy beside many of their compounds, so one that has been made can seem unstable, most of all where that element is among its competing phases.", "r²SCAN can give a metal moments that are too large, or that the real one lacks, and can choose the wrong order."], "structure": {"cell": {"a": 7.97, "c": 3.667}, "sites": [["Ca", "1a", 0, 0, 0], ["Fe", "2c", "1/3", "2/3", 0], ["Ga", "3f", 0.5, 0, 0], ["Ga", "6m", 0.203, 0.406, 0.5]], "relaxed_in": "r²SCAN", "starting_structure": "a calculated one from the Alexandria database"}, "values": {"log_moment_slope_with_log_volume": 2.78, "hydrostatic_bulk_modulus_GPa": 79.7}, "ground_state": {"method": "r²SCAN", "program": "dft", "energy_above_hull_meV_per_atom": 55, "magnetic_order": "antiferromagnetic"}, "notes_on_the_results": {"notes": ["With 2% less and more volume (steps of 0.02 in ln V), and the shape and atoms relaxed, in the same magnetic order, the pressure changes by +1.67 and −1.52 GPa, which is a bulk modulus of 79.7 GPa. Each 1% of volume changes a by 0.24% and c by 0.52%.", "The integral of the spin density's size, which is 0.26 μB per atom, changes by −5.31% when squeezed and by +5.79% when stretched, so d ln m/d ln V is 2.78."]}, "run_times": {"this_property": ["r²SCAN relaxation in a fixed cell, 7 runs (12 atoms, 686 k-points, spin-polarised): from 38 s (1 step) to 88 s (3 steps) on 16 vCPUs, summing to 6.3 min."]}}